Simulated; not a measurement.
{"formula": "ZnAl2Se4", "space_group": "I-4", "property": "doping limits", "method": {"name": "r²SCAN supercells of the charged native defects, at one k-point, corrected for their size, and set against HSE06's band edges", "program": "VASP 6.6.1, with our DFT code for the band edges and the permittivity, and pydefect 0.10.1 for the correction", "known_error": "Where two crystals' limits differed by 0.75 eV or more, the one with the lower value had reached the higher measured carrier density in 26 of 26 p-type pairs, mostly against three oxides, and 36 of 47 n-type ones, and in wide gaps the limits can be too hopeful by 0.7 eV or more."}, "notes": ["The limits are from vacancies of Zn, Al and Se; interstitial Zn, Al and Se; the antisites Se on Zn, Se on Al, Zn on Se, Al on Se, Al on Zn and Zn on Al. Net charges are in brackets, with any spin. With its electrons paired, each is taken at its usual charges, or, if it has none, at growing charges of both signs, up to one that is too great for it, and beyond 4 only as far as its ions' full charges lead. Unpaired electrons are tried where one of those states has a level for them. A listed state needn't be the defect's stable one anywhere in the gap, and at a high charge may include carriers that the host traps beside it. The supercell has 56 atoms, and its images lie 11.1 Å apart. There, at one mean-value k-point, away from Γ, VASP relaxed 55 defect structures with PBEsol, and then, with r²SCAN, each defect's best at each charge that it held. A relaxation stops, often at its first step in the second functional, once it is predicted to gain under 4 meV more in the first or 8 meV in the second, and that gain is counted. One that runs out of steps may have up to 50 meV left. The size correction (after Kumagai and Oba) uses a static permittivity of 8.3 to 8.4 by axis.", "A limit is the Fermi level at which the first of these native defects costs nothing, and says nothing of whether a dopant dissolves or is shallow.", "The remaining notes are on the crystal's structure and ground state.", "The gap in r²SCAN is typically 20 to 30% too narrow, by our tests."], "caution": "The crystal's structure or ground state is in some doubt; see the notes after the results.", "structure": {"cell": {"a": 5.571, "c": 10.909}, "sites": [["Zn", "2a", 0, 0, 0], ["Al", "2b", 0, 0, 0.5], ["Al", "2c", 0, 0.5, 0.25], ["Se", "8g", 0.2385, 0.2511, 0.6313]], "relaxed_in": "r²SCAN", "starting_structure": "a measured one from the Crystallography Open Database"}, "values": {"host_band_gap_eV": 3.3, "p_type_limit_above_valence_band_eV": 0.9, "n_type_limit_below_conduction_band_eV": 0.43, "growth_for_these_limits": "the best for each doping"}, "ground_state": {"method": "r²SCAN", "program": "our DFT code", "energy_above_hull_meV_per_atom": 0, "magnetic_order": "none"}, "notes_on_the_results": {"notes": ["Aligned by the mean electrostatic potential, HSE06's valence-band top lies 0.33 eV below r²SCAN's, and its conduction-band bottom 0.10 eV above r²SCAN's, whose gap is 2.87 eV with the supercell's settings. The chemical potentials are bounded by the crystal's competing phases, calculated in our DFT code with r²SCAN at 0 K. Any lower form of its own formula is ignored.", "p-type limit: 0.90 eV, counted from the valence-band top into the gap. With the Fermi level there, Al on Zn (+) costs nothing. This is in the growth that favours p-type doping most, with chemical potentials, counted from the elements at 0 K, of −1.70 eV for Zn, −2.62 eV for Al and 0.00 eV for Se, in equilibrium with elemental Se and solid ZnSe from the Materials Project.", "In that growth, with the Fermi level at the valence-band top, the formation energies, in the order in which the donors would pin it, are −0.90 eV for Al on Zn (+), −1.38 eV for interstitial Zn (2+), −1.01 eV for interstitial Al (3+), 0.40 eV for Se on Zn (2+), 1.67 eV for Zn on Se (4+), 0.87 eV for Se on Al (2+, spin 1/2), 0.99 eV for the Se vacancy (2+), 0.62 eV for Se on Al (+), 3.24 eV for Al on Se (5+), 0.70 eV for Se on Zn (+, spin 1/2), 2.50 eV for Zn on Se (3+, spin 1/2), 3.70 eV for Al on Se (4+, spin 1/2), 2.85 eV for Al on Se (3+), 2.55 eV for Zn on Se (2+), 3.89 eV for Al on Se (2+, spin 1/2), 3.31 eV for the Se vacancy (+, spin 1/2), 3.95 eV for Zn on Se (+, spin 1/2) and 5.12 eV for Al on Se (+). Where a defect costs more at a greater charge, by these energies it never takes that charge with the Fermi level in the gap. Al on Zn (+) has 4 Se at 2.42 Å, where Zn had 4 Se at 2.47 Å.", "n-type limit: 0.43 eV, counted from the conduction-band bottom into the gap. With the Fermi level there, the Zn vacancy (2−) and Zn on Al (−) cost nothing. This is in the growth that favours n-type doping most, with chemical potentials, counted from the elements at 0 K, of −0.16 eV for Zn, 0.00 eV for Al and −1.70 eV for Se, in equilibrium with elemental Al.", "In that growth, with the Fermi level at the conduction-band bottom, the formation energies, in the order in which the acceptors would pin it, are −0.86 eV for the Zn vacancy (2−), −0.43 eV for Zn on Al (−), 0.44 eV for the Al vacancy (3−), 1.08 eV for the Se vacancy (2−), 1.59 eV for the Al vacancy (2−, spin 1/2), 2.44 eV for Al on Se (3−), 1.69 eV for Zn on Se (2−), 3.48 eV for Zn on Se (4−), 1.78 eV for Al on Se (2−, spin 1/2), 2.89 eV for Zn on Se (3−, spin 1/2), 1.13 eV for the Zn vacancy (−, spin 1/2), 1.42 eV for the Se vacancy (−, spin 1/2), 1.49 eV for Al on Se (−), 3.07 eV for interstitial Se (2−), 1.76 eV for Zn on Se (−, spin 1/2) and 3.77 eV for interstitial Se (−, spin 1/2). Where a defect costs more at a greater charge, by these energies it never takes that charge with the Fermi level in the gap. Around the Zn vacancy (2−), its 4 nearest Se (at first 2.47 Å away) move about 0.05 Å inwards.", "HSE06 often falls short in a gap this wide. DD-RSH-CAM, a hybrid whose exact exchange follows the crystal's screening in r²SCAN, puts the band edges 3.9 eV apart, by our DFT code and without spin–orbit coupling. With its edges in place of HSE06's, the same defects would give a p-type limit of 1.17 eV and an n-type limit of 0.77 eV. In our tests on four oxides and nitrides, published n-type limits lay within about 0.2 eV of DD-RSH-CAM's, and three p-type ones between the two hybrids'.", "Se on Zn (4+), Se on Zn (3+) and Se on Al (3+) are left out, since each doesn't hold that charge here, and takes electrons from the valence band or from distant atoms. Whether a defect holds a charge was tested only in PBEsol or r²SCAN, so a state that is left out might be held with the Fermi level between r²SCAN's band edge and HSE06's. A hole or an electron in a wide orbital that is made of a band's own states is taken to move with that band's edge from r²SCAN to HSE06. The formation energies above include that change, which is 0.33 eV for Se on Al (2+, spin 1/2).", "The remaining notes are on the crystal's structure and ground state.", "Only estimates put some other structures of this formula higher, so one may still be lower. They rest partly on a stored DFT result in our DFT code's r²SCAN+rVV10, shifted by a fit to the scale of our DFT code's r²SCAN, and partly on a structure that a learned potential relaxed, and DFT didn't."]}, "run_times": {"this_property": ["Our DFT code, r²SCAN single point (7 atoms, 4×4×4 k-mesh): 7 s on 4 vCPUs (Intel Xeon 6975P-C).", "Our DFT code, HSE06 single point with band energies (7 atoms, 4×4×4 k-mesh, bands at 2 k-points): 39 s on 16 vCPUs (Intel Xeon).", "Our DFT code, r²SCAN single point with band energies (7 atoms, 128 k-points, bands at 4 k-points): 8 s on 4 vCPUs (Intel Xeon 6975P-C).", "Our DFT code, r²SCAN DFPT Γ-point phonons, permittivity and Born charges with their ground state (7 atoms, 5×5×5 k-mesh, further k-points of its own for the field's response): 28 s on 16 vCPUs (AMD EPYC).", "pydefect, finite-size charge corrections, 89 runs: 1 to 4 s each on 4 vCPUs, summing to 2.4 min.", "Our DFT code, r²SCAN DFPT permittivity and Born charges with their ground state (7 atoms, 5×5×5 k-mesh, further k-points of its own for the field's response): 19 s on 16 vCPUs (AMD EPYC).", "Our DFT code, RPA@r²SCAN dielectric matrix at one q-point with its ground state (7 atoms, 4 k-points, 706 empty bands, 150 eV screening cutoff): 9 s on 16 vCPUs (AMD EPYC).", "Our DFT code, DD-RSH-CAM single point (7 atoms, 4×4×4 k-mesh): 47 s on 16 vCPUs (Intel Xeon Platinum 8124M).", "Our DFT code, DD-RSH-CAM's screened stand-in single point with band energies (7 atoms, 4×4×4 k-mesh, bands at 2 k-points): 31 s on 16 vCPUs (AMD EPYC).", "Its runs, timed or not, include those on the perfect crystal, and any on an element, but not those behind its hull of competing phases."]}}